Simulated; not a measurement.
{"formula": "W3Cr2", "space_group": "P4/mmm", "property": "optical response and colour of a metal", "method": {"name": "r²SCAN", "program": "dft", "known_error": "In our tests on 21 metals, its reflectance near 633 nm missed the measured one by 4 percentage points in the median, but by 19 to 28 in copper, TiN and AuAl₂, and in an earlier test by 38 in VN."}, "notes": ["The spectrum is that of independent particles, without local fields or spin–orbit coupling. The free electrons' damping isn't calculated, but taken as 0.1 eV. The transitions between bands are smeared by 0.1 eV, and their lifetimes, which would smooth peaks and dips, are left out.", "A reflectance is a flat surface's at normal incidence, and the colour is that of its mirror reflection in daylight. They and ε are means over polarisations. The film is free-standing and has that mean ε, and the sunlight is AM1.5G. The sphere is far smaller than the wavelength, and a value for a range is a mean over photon energy.", "These are the figures of the magnetic order that is given, and can change much with that order. The plasma energy and colour can be far off if the moments are false.", "The lowest plasmon is taken as the first energy at which ε₁ rises through zero with an ε₂ under 2, or under 5 if that zero is sharp.", "The remaining notes are on the crystal's structure and ground state.", "r²SCAN puts the magnetic metals Cr, Fe and Co too low in energy beside many of their compounds, so one that has been made can seem unstable, most of all where that element is among its competing phases."], "caution": "The crystal's structure or ground state is in some doubt; see the notes after the results.", "values": {"unscreened_plasma_energy_of_free_electrons_eV": 5.05, "least_unscreened_plasma_energy_over_polarisations_eV": 4.7, "polarisation_of_plasmon_and_onset": "none, as they are those of the mean ε", "lowest_plasmon_eV": null, "interband_onset_eV": null, "reflectance_percent": {"450 nm": 58, "550 nm": 57, "633 nm": 56, "650 nm": 56}, "permittivity_at_633_nm": {"ε1": 5.5, "ε2": 27}, "interband_ε2": {"0.5 eV": 37, "0.75 eV": 51, "1 eV": 72, "1.25 eV": 47, "1.5 eV": 33, "2 eV": 27, "3 eV": 25, "5 eV": 22}, "colour_CIELAB": {"L*": 80, "a*": 0, "b*": -1, "C*": 1}, "sunlight_absorbed_by_an_opaque_piece_percent": 37, "daylight_through_a_10_nm_film_percent": 14, "width_of_hyperbolic_range_eV": 0.0, "absorption_of_a_small_sphere_in_water_um2_per_um3": {"400 to 700 nm": 8.9, "700 to 1350 nm": 3.6}, "mean_interband_ε2_from_800_to_2500_nm": 51}, "structure": {"cell": {"a": 3.047, "c": 15.237}, "sites": [["W", "1a", 0, 0, 0], ["W", "1d", 0.5, 0.5, 0.5], ["W", "2g", 0, 0, 0.1961], ["W", "2g", 0, 0, 0.3927], ["Cr", "2h", 0.5, 0.5, 0.0982], ["Cr", "2h", 0.5, 0.5, 0.2947]], "relaxed_in": "r²SCAN", "starting_structure": "a calculated one from the Alexandria database"}, "ground_state": {"method": "r²SCAN", "program": "dft", "energy_above_hull_meV_per_atom": 143, "magnetic_order": "ferromagnetic", "kind_of_order_is_decided_in_this_method": false}, "notes_on_the_results": {"notes": ["The free electrons' plasma energy is 5.05 eV (5.2 across c and 4.7 along c). The mean ε₁ first rises through zero at 0.68 eV, but with an ε₂ of 56 that is too damped to count as a plasmon. The mean ε has no plasmon up to 24 eV.", "Up to 8 eV, the mean ε₂ of the transitions between bands has a local peak of 75 at 1.0 eV. It is already over 1 at 0.3 eV, the lowest energy that is looked at, so no onset is given.", "The absorption of a small sphere of it in water has no strong, clear peak between 0.5 and 5 eV, but rises to 24 μm² per μm³ by 5 eV. The sphere's plasmon needs ε₁ near −3.5 and a small ε₂.", "From 2.80 eV to 3.12 eV, ε₁ is negative for one polarisation and positive for another, and that is the widest of several such stretches. But to count as hyperbolic it has to be larger in size than ε₂ in both, and no such range is 0.05 eV wide. Within that stretch it comes nearest at 3.09 eV, where ε is −0.36 + 24i across c and 0.43 + 25i along c.", "The remaining notes are on the crystal's structure and ground state.", "The magnetic order is undecided, since the lowest states are too close to rank with confidence. DFT often gives a metal weak moments that the real one lacks, so this one's may not be real."]}, "run_times": {"this_property": ["r²SCAN single point with independent-particle optics (10 atoms, 676 k-points, 338-point k-mesh for the optics, 167 bands, k·p interpolation between the k-points, spin-polarised): 1.7 min on 16 vCPUs (AMD EPYC)."]}}